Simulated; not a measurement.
{"formula": "CdInO(AsO4)", "space_group": "C2/c", "property": "spin–orbit splittings at the band edges", "method": {"name": "r²SCAN with spin–orbit coupling", "program": "dft", "known_error": "In our tests on 11 semiconductors with no atom heavier than tellurium, r²SCAN's split-off energies were typically 5% under the measured ones (in Carrier and Wei, arXiv:cond-mat/0403409), while its gaps are usually too narrow, and its spin splittings have had only one test against measurement (Sakano et al., arXiv:1205.3005)."}, "notes": ["The bands, and so the gap, were made self-consistent with spin–orbit coupling, with no atom moved.", "The crystal has an inversion, which with time reversal keeps every level twofold, so no band's spins are split.", "The remaining notes are on the crystal's structure and ground state.", "The gap of an oxide of Zn, Cd, In or tetravalent Sn in r²SCAN is often half the real one."], "structure": {"cell": {"a": 7.068, "b": 8.965, "c": 7.358, "beta": 113.15}, "sites": [["Cd", "4e", 0, 0.3279, 0.25], ["In", "4a", 0, 0, 0], ["As", "4e", 0, 0.6674, 0.25], ["O", "4e", 0, 0.0943, 0.25], ["O", "8f", 0.1099, 0.2248, 0.6298], ["O", "8f", 0.1657, 0.4535, 0.914]], "relaxed_in": "r²SCAN", "starting_structure": "a calculated one from the Alexandria database"}, "values": {"r²SCAN_gap_without_the_coupling_eV": 2.03, "r²SCAN_gap_with_the_coupling_eV": 2.03, "valence_top_at": "Γ", "conduction_bottom_at": "Γ", "valence_spin_splitting_meV": 0, "valence_spin_splitting_coefficient_α_eV_Å": 0, "conduction_spin_splitting_meV": 0, "conduction_spin_splitting_coefficient_α_eV_Å": 0}, "ground_state": {"method": "r²SCAN", "program": "dft", "energy_above_hull_meV_per_atom": 18, "magnetic_order": "none"}, "notes_on_the_results": {"notes": ["Without the coupling, neither edge is a threefold level that lies clear of the other bands, so no split-off energy is given."]}, "run_times": {"this_property": ["r²SCAN+SOC single point with band energies (16 atoms, 45 k-points, with a search for the band edges over many further k-points): 17 s on 16 vCPUs (Intel Xeon)."]}}